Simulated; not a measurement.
{"property": "capture of carriers at a defect's level", "host": "crystalline InGaZnO₄, with Ga and Zn ordered in rows", "formula": "InGaZnO4", "space_group": "P2/m", "defect": "Re on a site of Ga", "symbol": "Re_Ga", "level": "(+2/+1)", "series": ["Capture at the levels of Re_Ga in crystalline InGaZnO₄, with Ga and Zn ordered in rows", "Capture at the (+2/+1) level of Re_Ga in crystalline InGaZnO₄, with Ga and Zn ordered in rows, alone and with a neighbouring defect", "Capture at the (+2/+1) level of defects on a site of Ga in crystalline InGaZnO₄, with Ga and Zn ordered in rows", "Capture at the (+2/+1) level of Re on a cation's site, in several hosts"], "method": "Every value is calculated by DFT, and not measured, in our plane-wave PAW DFT code. Each is under its method's name: the screened hybrid HSE06; DD-r²SCAN, which is r²SCAN with a share of 1/ε∞ = 0.247 of unscreened exact exchange; the middle-range hybrid HISS; or plain r²SCAN, whose gap is too narrow. The cell has 168 sites, on r²SCAN's lattice, with one mean-value k-point and smooth cutoffs centred on 510 eV (HSE06 and HISS) and 540 eV (DD-r²SCAN and r²SCAN). Each charge's start came from a search of many sites, shapes and spins in r²SCAN and HSE06. HSE06 relaxed those starts. To find two states that a downhill path joins, one charge's structure is then given the other charge and relaxed. Each method relaxed both states at those spins, and followed each along the line through the minima, with closed shells kept unpolarised. Lower electronic states were searched for at both minima's structures, and not at the other points. The points take a looser SCF tolerance than the default, which moved a test's energy by under 0.2 meV. Where the carrier leaves its orbital on the defect, the difference of the two curves is extended as a straight line. Levels have Kumagai and Oba's correction (Phys. Rev. B 89, 195205), and count from that method's own band edges. The ions beyond the cell are added, as a second vibration that a point charge displaces, to the relaxation energies, Huang–Rhys factors, light, barriers and cross-sections. Cross-sections follow Alkauskas, Yan and Van de Walle (Phys. Rev. B 90, 075202), on each method's anharmonic curves. All take HSE06's electron–phonon coupling with the bands within 26 meV of the edge, uncorrected for the cell's charge, and a point charge's Sommerfeld factor at HSE06's harmonic mean mass. That analysis is by our own code. There is no spin–orbit coupling, dispersion term, vibrational entropy or narrowing of the gap by vibrations.", "lab_check": {"result": "This kind missed most of the marks that were set before it was compared with measurements. Only its levels passed. The figures are HSE06's, mostly for Si, Ge and GaN, and no gate oxide or silicon nitride was checked.", "levels": "Passed in HSE06 and DD-r²SCAN, and missed in the other two. 55 of 57 were found, and missed by 0.13 eV on average (10% of the gap), and by up to 0.67. DD-r²SCAN's missed by 0.13, HISS's by 0.18 and r²SCAN's by 0.28. Differences within a host missed by 0.14 eV, which is 90% of their mean size, though those over 0.2 eV had the right sign in 93% of pairs. The only three in oxides (Ga₂O₃ and ZnO) were all about 0.4 eV too shallow (34 to 71% of their depth). HSE06's gaps of GaN and AlN are 8% too narrow, and the other hybrids' 5 to 16% too wide. Oxides' gaps may be further off.", "relaxation_energies": "Missed. 20 were too large by 0.17 eV on average (53% of the measured mean), as an offset and not a factor, and the other hybrids' were larger still. In GaN about 0.07 eV of that comes from how the measured ones are defined. Changes within a host were good to 28%, and those over 0.1 eV had the right sign in 96% of pairs. Ten phonon energies were 37% too low, largely as they leave out the ions beyond the cell.", "light": "Missed. All 16 energies were too low, by 0.45 eV on average (17%; DD-r²SCAN's missed by 12% and HISS's by 11%) and by up to 1.3 in ZnO, though changes over 0.2 eV within a host all had the right sign. Ten widths in GaN were within 11% on average, but their order was unreliable.", "cross_sections": "Missed badly. 30 of 44 got a value. The 16 that release under three times their relaxation energy were off by a median factor of 10, and by up to 10⁵. The other 14 were off by a median factor of about 6,000, and by up to 10¹⁰ or more, nearly all too low, as were all 7 at attractive centres.", "barriers": "Missed. The cross-sections' own had a value for only 11, which missed by 0.02 eV on average, or as much as their size. Of the 16 classical barriers on the curves, 8 were under 0.1 eV, and the rest were 0.12 to 2.3 eV. So a high barrier or a small cross-section here doesn't show that the real capture is slow."}, "known_error": "A random sample, of 69 levels of 25 defects, was repeated in HSE06 in a cell about twice as large, at one k-point. In gaps over 2 eV the levels moved by 0.3% of the gap on average, the relaxation energies by 1.5% of their mean and the barriers by 5% of theirs. In narrower gaps those were 1.3%, 7% and 27%, the last mostly in a few cases. Cross-sections typically moved under twofold, but at worst by over 10⁵ (in Ge). By the later, fuller set of those repeats, about one in nine distances between the minima, and one in seven Huang–Rhys factors, moved by 10% or more. Searching 26 crossings in all coordinates changed their barriers by about 20% of their mean, and lowered 5 by over 0.1 eV. In a small cell, VASP's HSE06 repeated 172 sums of the two relaxation energies to 0.3% of their mean in the wider gaps, and to 0.5% in the narrower. In one more it ended in another electronic state, and was 55% higher. A barrier that rests on an extended curve is rough. Searching 47 defects again, with three times the random moves, found a state that was over 0.1 eV lower at 5 of their 154 stable charges (3%), all in oxides.", "definitions": "Q is the mass-weighted distance along the straight line from the higher charge's minimum (x = 0) to the lower's (x = 1). A charge's relaxation energy is its energy at the other's structure above its own minimum. Its phonon energy is from the cell's curvature along Q about that minimum, and its Huang–Rhys factor counts the phonons in its relaxation. A barrier on the curves is the least classical energy at which the two states meet, with the carrier at its band's edge. Tunnelling or a crossing off the line can make a real activation energy far lower, and a repulsive centre's field adds to it. Marcus's is (released − λ)²/4λ, for the mean relaxation energy λ, where the two are within twofold. A capture is inverted if it releases more than the final charge's relaxation energy. Light's energies are vertical ones, between the level and that band's edge. They're given where they lie in the gap and both charges keep the carrier on the defect, and don't show that it glows. A width is at half height, for a Gaussian. It takes one vibration along the line for all those in the cell, and so is narrower than they would give wherever soft and stiff ones both take part. A cross-section is for direct capture by many phonons alone, into one final structure, and is the coefficient over √(3kT/m), with the density-of-states mass. It leaves out capture through excited or hydrogen-like states, other vibrations, Auger capture and light, so a real one can be far larger. The carrier is taken to be in its band, though many oxides trap holes by themselves. A host's atom between the sites, with an empty site beside it, has sometimes just swung aside by about 1 Å, with its bonds whole. A small v is a vacancy.", "notes_with_values_in_HSE06_unless_they_name_another_method": ["Some of these results are doubtful; see the notes after them."], "band_gap_eV": {"HSE06": 3.02, "DD-r²SCAN": 4.08, "HISS": 4.04, "r²SCAN": 1.79}, "level_above_valence_band_eV": {"HSE06": 2.8, "DD-r²SCAN": 3.25, "HISS": 3.22, "r²SCAN": 1.95}, "distance_between_the_minima_u½Å": {"HSE06": 3.83, "DD-r²SCAN": 3.75, "HISS": 3.62, "r²SCAN": 3.94}, "longest_move_of_an_atom_Å": {"HSE06": 0.21, "DD-r²SCAN": 0.21, "HISS": 0.21, "r²SCAN": 0.21}, "part_of_each_relaxation_energy_from_ions_beyond_the_cell_eV": 0.26, "states": [{"charge": 2, "net_spin_μB": 2, "structure_in_HSE06": "One Re lies on a 5-fold site of Ga, with 5 O at 1.80 to 2.09 Å.", "relaxation_energy_eV": {"HSE06": 1.45, "DD-r²SCAN": 1.52, "HISS": 1.57, "r²SCAN": 1.29}, "phonon_energy_meV": {"HSE06": 26, "DD-r²SCAN": 28, "HISS": 30, "r²SCAN": 24}, "Huang_Rhys_factor": {"HSE06": 49.0, "DD-r²SCAN": 49.0, "HISS": 48.0, "r²SCAN": 47.0}}, {"charge": 1, "net_spin_μB": 3, "structure_in_HSE06": "One Re lies on a 5-fold site of Ga, with 5 O at 1.91 to 2.08 Å.", "relaxation_is_a_rough_one_from_an_extended_curve_in": "HSE06, DD-r²SCAN, HISS and r²SCAN", "relaxation_energy_eV": {"HSE06": 1.37, "DD-r²SCAN": 1.39, "HISS": 1.52, "r²SCAN": 1.16}, "phonon_energy_meV": {"HSE06": 27, "DD-r²SCAN": 28, "HISS": 29, "r²SCAN": 23}, "Huang_Rhys_factor": {"HSE06": 45.0, "DD-r²SCAN": 44.0, "HISS": 47.0, "r²SCAN": 43.0}}], "electron_capture": {"reaction": "Re_Ga(+2) + e⁻ → Re_Ga(+1)", "centre": "attractive", "energy_released_eV": {"HSE06": 0.22, "DD-r²SCAN": 0.83, "HISS": 0.83, "r²SCAN": -0.16}, "barrier_rests_on_an_extended_curve_in": "HSE06, DD-r²SCAN, HISS and r²SCAN", "barrier_on_the_curves_eV": {"DD-r²SCAN": 0.07, "HISS": 0.09}, "Marcus's_barrier_eV": {"HSE06": 0.25, "DD-r²SCAN": 0.07, "HISS": 0.08, "r²SCAN": 0.39}, "absorbed_light_that_frees_the_carrier_eV": {"HSE06": 1.67, "DD-r²SCAN": 2.36, "HISS": 2.4, "r²SCAN": 1.13}, "doubts_on_the_cross_section": "An attractive centre often captures much faster through its hydrogen-like states.", "direct_multiphonon_cross_section_at_300_K_cm²": {"HSE06": 4.1e-17, "DD-r²SCAN": 8.1e-14, "HISS": 3.4e-14, "r²SCAN": 1.7e-19}, "its_range_among_the_hybrids_in_decades": 3.3, "in_HSE06": {"coupling_eV_per_u½Å": 0.072, "coupling_taken_at": "Re_Ga(+1)", "Sommerfeld_factor_at_300_K": 14.0, "coefficient_at_300_K_cm³_per_s": 9.6e-10, "cross_section_cm²": {"150 K": 1.1e-19, "450 K": 4.1e-16}, "its_activation_energy_near_300_K_eV": 0.18}}, "hole_capture": {"reaction": "Re_Ga(+1) + h⁺ → Re_Ga(+2)", "centre": "repulsive", "energy_released_eV": {"HSE06": 2.8, "DD-r²SCAN": 3.25, "HISS": 3.22, "r²SCAN": 1.95}, "barrier_rests_on_an_extended_curve_in": "HSE06, DD-r²SCAN, HISS and r²SCAN", "barrier_on_the_curves_eV": {"r²SCAN": 0.09}, "Marcus's_barrier_eV": {"HSE06": 0.34, "DD-r²SCAN": 0.55, "HISS": 0.45, "r²SCAN": 0.11}, "emitted_light_eV": {"HSE06": 1.35, "DD-r²SCAN": 1.73, "HISS": 1.65, "r²SCAN": 0.66}, "its_width_at_0_K_eV": {"HSE06": 0.51, "DD-r²SCAN": 0.53, "HISS": 0.54, "r²SCAN": 0.48}, "direct_multiphonon_cross_section_at_300_K_cm²": {"HSE06": 7.6e-24, "DD-r²SCAN": "under 1e-24", "HISS": "under 1e-24", "r²SCAN": 9.8e-21}, "in_HSE06": {"coupling_eV_per_u½Å": 0.011, "coupling_taken_at": "Re_Ga(+1)", "Sommerfeld_factor_at_300_K": 0.00055, "coefficient_at_300_K_cm³_per_s": 6.2e-17, "cross_section_cm²": {"150 K": "under 1e-24", "450 K": 2.3e-22}, "its_activation_energy_near_300_K_eV": 0.22}}, "agreement_between_methods": {"the_level_lies": {"in the gap's upper half": "HSE06, DD-r²SCAN and HISS", "outside the gap": "r²SCAN"}, "the_lower_barrier_on_the_curves_is": {"the electron's": "HSE06, DD-r²SCAN and HISS", "the hole's": "r²SCAN"}, "the_electron's_capture_is": {"not inverted": "HSE06, DD-r²SCAN, HISS and r²SCAN"}, "the_hole's_capture_is": {"inverted": "HSE06, DD-r²SCAN, HISS and r²SCAN"}, "range_of_λ_among_the_hybrids_as_percent_of_its_mean": 9}, "atoms_in_HSE06": {"orbital_that_takes_the_carrier": "By Löwdin's projections at x = 0.5 and one k-point, which can make like atoms differ, it has 55% on Re1 (mostly d), 10% on O1 (mostly p), 9% on O2 (mostly p) and 8% on O3 (mostly p), and 4% on the half of the atoms that is furthest from the defect.", "bonds_and_near_distances_that_change_most_Å_from_+2_to_+1": ["Ga1–O1 2.554 → 2.286", "O2–Re1 1.852 → 1.983", "Ga3–O2 1.997 → 1.875", "O1–Re1 1.805 → 1.924", "Zn1–O1 2.080 → 1.977", "O3–Ga2 1.995 → 1.895"], "columns": "atom | place at x = 0, in Å from the defect's middle | move to x = 1, in Å | moments at x = 0 and 1, in μB | Bader charges likewise", "nearest_atoms": ["Re1 | 0.00 0.00 0.00 | -0.02 -0.15 -0.04 | 1.44 2.23 | 2.54 2.21", "O1 | 1.56 0.91 -0.09 | -0.07 0.11 -0.16 | 0.10 0.14 | -1.14 -1.22", "O2 | -1.58 0.96 -0.14 | 0.02 0.14 -0.05 | 0.10 0.13 | -1.19 -1.26", "O3 | 0.04 -1.85 -0.13 | 0.02 -0.21 -0.02 | 0.10 0.11 | -1.20 -1.27", "O4 | -0.03 -0.02 1.96 | -0.01 -0.07 -0.01 | 0.10 0.11 | -1.25 -1.27", "O5 | 0.07 0.04 -2.09 | -0.03 -0.09 -0.03 | 0.03 0.04 | -1.29 -1.30", "Ga1 | 1.65 0.95 -2.64 | -0.04 0.01 0.11 | 0.01 0.02 | 1.97 1.98", "Ga2 | 1.73 -2.91 0.03 | 0.00 -0.04 0.01 | 0.00 0.02 | 2.00 2.00", "Ga3 | -1.66 2.95 0.02 | 0.02 0.01 0.01 | 0.00 0.02 | 2.00 1.99", "Zn1 | 1.68 2.97 0.13 | -0.04 -0.02 -0.01 | 0.00 0.02 | 1.37 1.36"]}, "curves_in_HSE06": {"columns": "x | Q in u½Å | the cell's energy in eV above its own minimum, of Re_Ga(+2) | of Re_Ga(+1). Brackets mark a point that the curve leaves out, as one charge's electrons are changing their state there or before it, and a dash one that wasn't obtained.", "points": ["-1.50 | -5.75 | 2.565 | (3.017)", "-1.08 | -4.14 | 1.385 | (1.849)", "-0.70 | -2.68 | 0.594 | (1.071)", "-0.34 | -1.29 | 0.140 | (0.623)", "0.00 | 0.00 | 0.000 | (0.477)", "0.25 | 0.96 | 0.077 | (0.487)", "0.50 | 1.92 | 0.306 | 0.290", "0.75 | 2.88 | 0.681 | 0.077", "1.00 | 3.83 | 1.191 | 0.000", "1.34 | 5.14 | 2.064 | 0.148", "1.68 | 6.46 | (3.058) | 0.601", "2.05 | 7.84 | – | 1.398", "2.43 | 9.30 | – | 2.600"]}, "host_crystal": {"primitive_cell_Å": ["6.6346 0.0248 0.0275", "-1.6479 2.8543 0.0000", "1.6985 0.9806 8.6074"], "supercell_matrix": [[-2, -3, 1], [0, 3, -1], [-1, -3, -1]], "nearest_image_Å": 13.2, "means_over_directions_in_r²SCAN": {"optical_permittivity": 4.05, "static_permittivity": 11.9, "mean_longitudinal_optical_phonon_meV": 70}, "masses_of_one_band_and_valley_in_HSE06": {"electron": {"density_of_states": 0.25, "harmonic_mean": 0.25}, "hole": {"density_of_states": 2.1, "harmonic_mean": 1.7}}}, "notes_on_the_results": {"notes_with_values_in_HSE06_unless_they_name_another_method": ["In r²SCAN the level lies outside the gap, so one of the two charges would give up its carrier to a band."]}, "run_times": ["HSE06 relaxation and search for lower electronic states in our DFT code, 3 runs (168 atoms): 27 to 38 s each on one H200.", "HSE06 in our DFT code: both charges' relaxations, the points of both curves, and the searches for lower electronic states (168 atoms): 296 s on one H200.", "HSE06 relaxation of the perfect supercell, and band edges in the primitive cell, in our DFT code (168 atoms): 20 s on one H200.", "HSE06 electron–phonon couplings with the band edges in our DFT code (168 atoms): 99 s on one H200.", "DD-r²SCAN in our DFT code: both charges' relaxations, the points of both curves, and the searches for lower electronic states (168 atoms): 396 s on one H200.", "DD-r²SCAN relaxation of the perfect supercell, and band edges in the primitive cell, in our DFT code (168 atoms): 27 s on one H200.", "HISS in our DFT code: both charges' relaxations, the points of both curves, and the searches for lower electronic states (168 atoms): 425 s on one H200.", "HISS relaxation of the perfect supercell, and band edges in the primitive cell, in our DFT code (168 atoms): 41 s on one H200.", "r²SCAN in our DFT code: both charges' relaxations, the points of both curves, and the searches for lower electronic states (168 atoms): 1,023 s on 32 vCPUs (AMD EPYC).", "r²SCAN relaxation of the perfect supercell, and band edges in the primitive cell, in our DFT code (168 atoms): 18 s on 32 vCPUs (AMD EPYC)."]}